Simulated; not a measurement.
{"title": "Ligand's decomposition on a metal, on bare Ir(111): first Me is adsorbed alone; and in this step it breaks at its C–H bond", "sort": "ligand's decomposition on a metal", "process": "Steps of this sort occur in chemical vapour and atomic layer deposition. These molecules and this surface are one of many combinations that were calculated for comparison, and need not be a working process.", "equation": "Me* → CH₂* + H*", "notation": "A star marks what is bound to the surface.", "surface": "bare Ir(111), carrying the product of CH₄ → Me* + H", "molecules": ["CH₄, methane"], "series": [{"series": "on several surfaces: first Me is adsorbed alone; and in this step it breaks at its C–H bond", "what_changes": "the surface", "here": "bare Ir(111)"}, {"series": "on bare Ir(111): first L is adsorbed alone; and in this step it breaks at its C–H bond", "what_changes": "the ligand L", "here": "Me"}], "method": {"slab": "The slab was cut from the bulk crystal, with 4 atomic layers. The lowest 2 are held at the bulk's places. The cell has r²SCAN+rVV10's own lattice constants. For this record DFT relaxed all but the 32 held atoms of the slab's 68 (Ir₆₄CH₃), in a periodic cell of 10.84 by 10.84 Å at 120° (1.02 nm²) that is 22.5 Å high.", "dft": "Plane-wave PAW DFT in our DFT code, with a cutoff of 570 eV (around which the plane waves fade out), a 3×3 mesh of k-points shifted from Γ by 0.5 and 0.5 of a step, Gaussian smearing of 0.2 eV and a dipole correction. Structures were converged on r²SCAN+rVV10's own forces, to 0.03 eV/Å unless a doubt says otherwise, by our optimiser, in which a learned potential only chooses the next point. Each energy is then a single point with a search for lower electronic states, magnetic ones included. The values in rev-vdW-DF2 and RPBE are such single points on r²SCAN+rVV10's structures, and not those methods' own minima or saddles. RPBE has no dispersion term, so can put a state that dispersion binds, as it does a large adsorbed molecule, far too high.", "search": "Paths were searched with the potential PET-MAD (PET-MAD-S 1.6, learned from r²SCAN without spin), with D3(BJ) added. From 9 choices of reacting atoms it relaxed 199 poses with the bonds half made, tried to climb from 11 of them to saddles, and drove the bonds from 20 other starts, and found 22 paths, repeats included. The choices were of these sorts: with the ligand's H brought to an Ir atom bonded to one C and nine Ir; with the ligand's H brought to an Ir atom bonded to nine Ir. A second learned potential made 129 further searches for saddles. 3 of the lowest paths were then tried in DFT. The record gives one that runs downhill from the gas if there is one, and otherwise the lowest, preferring those without side reactions. Each saddle has a negative curvature in DFT, and was followed down on both sides. A lower path, or another reaction altogether, may exist.", "zero_point_terms": "They are harmonic, from the vibrations of 6 atoms at and around the reacting bonds, with all the others held. Each is for r²SCAN+rVV10's own states, and needn't suit a method whose value is between others.", "warnings": "The optimiser's points go through the program's interface for dynamics, which can warn of a trajectory's energy whenever the search jumps to an unrelated structure. A real change of electronic state at a given structure shows against its single point, and is then listed as a doubt."}, "known_errors": ["This sort of step passed our check against measurements. Against 3 measured barriers to breaking a C–H bond of an alkyl or of formate, on Cu and Al, with zero-point terms added, r²SCAN+rVV10 was off by 0.17 eV on average (16% of their mean size), and too low in each. On the same structures the error was 0.20 eV (19%) in rev-vdW-DF2, 0.23 eV (22%) in RPBE. Of 2 differences over 0.3 eV between those cases, r²SCAN+rVV10 had the right sign in 2, and was off by 0.21 eV (30%) on average. One reference rests on a desorption peak with an assumed prefactor, and no other bond or metal was checked.", "In 97 random steps of this kind, searched with one potential, a second search with twice the tries found a path more than 0.1 eV lower, or one with no barrier, in 16, where barriers averaged 0.9 eV. Three slower ones hadn't ended, and neither search can find a mechanism that wasn't among its routes.", "On our structures, mostly of non-metals, VASP's single points repeated 133 of r²SCAN+rVV10's barriers to 0.008 eV on average (1% of their mean size), and 159 reaction energies to 0.012 eV (1%). A finer k-mesh moved such values by under 0.01 eV on average (under 1%), and by 0.17 eV at most.", "Energies are electronic ones, extrapolated to no smearing, with no zero-point, thermal or entropy terms and no spin–orbit coupling. They hold for this slab and coverage, and the slab's size wasn't varied for this case."], "reacting_bonds": {"site_and_mechanism": "with the ligand's H brought to an Ir atom bonded to nine Ir", "bonds_to_break": ["C65–H68"], "pairs_that_the_search_drew_together": ["H68–Ir53"], "bonds_free_to_break_or_stay": ["C65–Ir52"]}, "outcome": "One saddle was found on the path.", "values": [{"quantity": "barrier", "definition": "The energy of the saddle less that of the surface before the step. The path itself starts 0.16 eV above the latter, and no barrier between those two was calculated.", "eV": {"r²SCAN+rVV10": 0.3, "rev-vdW-DF2": 0.38, "RPBE": 0.5}, "agreement": "The slab's 2 methods with dispersion span 0.08 eV, or 27% of r²SCAN+rVV10's value.", "zero_point_term_to_add_eV": {"r²SCAN+rVV10": -0.11}}, {"quantity": "reverse barrier", "definition": "The energy of the saddle less that of the path's end.", "eV": {"r²SCAN+rVV10": 0.34, "rev-vdW-DF2": 0.33, "RPBE": 0.31}, "agreement": "The slab's 2 methods with dispersion span 0.01 eV, or 3% of r²SCAN+rVV10's value.", "zero_point_term_to_add_eV": {"r²SCAN+rVV10": 0.03}}, {"quantity": "reaction energy", "definition": "The energy of the path's end less that of the surface before the step. It's negative where the step releases energy. The product is the minimum in which this path ends, and may not be the lowest.", "eV": {"r²SCAN+rVV10": -0.04, "rev-vdW-DF2": 0.05, "RPBE": 0.19}, "agreement": "The slab's 2 methods with dispersion disagree on the sign, and span 0.09 eV. RPBE, without dispersion, has the opposite sign to r²SCAN+rVV10.", "zero_point_term_to_add_eV": {"r²SCAN+rVV10": -0.14}}], "rate_constants": {"about": "log₁₀ of rates in s⁻¹ over one saddle at one site, by harmonic transition-state theory. Each takes its method's energies, and r²SCAN+rVV10's quantum vibrations of the atoms that the zero-point terms cover, with those under 50 cm⁻¹ raised to that. The spread is that of the methods with dispersion. It isn't the whole error, since tunnelling, other paths, anharmonic motion and the other atoms' entropy are left out. None is given where a barrier is too low for the theory, or from a molecule that the method binds by under 3kT. They haven't been checked against measurements, and aren't rates of growth or etching.", "tables": [{"of": "From the surface before the step over the saddle.", "rates": [{"celsius": 100, "log10_per_second": {"r²SCAN+rVV10": 9.4, "rev-vdW-DF2": 8.3, "RPBE": 6.7}, "spread_in_decades": 1.1}, {"celsius": 200, "log10_per_second": {"r²SCAN+rVV10": 9.9, "rev-vdW-DF2": 9.1, "RPBE": 7.8}, "spread_in_decades": 0.8}, {"celsius": 300, "log10_per_second": {"r²SCAN+rVV10": 10.3, "rev-vdW-DF2": 9.6, "RPBE": 8.5}, "spread_in_decades": 0.7}, {"celsius": 400, "log10_per_second": {"r²SCAN+rVV10": 10.5, "rev-vdW-DF2": 10.0, "RPBE": 9.1}, "spread_in_decades": 0.5}]}, {"of": "Backwards from the path's end over the saddle.", "rates": [{"celsius": 100, "log10_per_second": {"r²SCAN+rVV10": 7.6, "rev-vdW-DF2": 7.7, "RPBE": 8.0}, "spread_in_decades": 0.1}, {"celsius": 200, "log10_per_second": {"r²SCAN+rVV10": 8.7, "rev-vdW-DF2": 8.8, "RPBE": 9.0}, "spread_in_decades": 0.1}, {"celsius": 300, "log10_per_second": {"r²SCAN+rVV10": 9.4, "rev-vdW-DF2": 9.5, "RPBE": 9.7}, "spread_in_decades": 0.1}, {"celsius": 400, "log10_per_second": {"r²SCAN+rVV10": 9.9, "rev-vdW-DF2": 9.9, "RPBE": 10.1}, "spread_in_decades": 0.0}]}]}, "notes": ["A separate search over sites and conformers found no product of this equation alone that lies more than 0.05 eV below this path's."], "states": {"about": "All of these are r²SCAN+rVV10's, unless a key names another method. An atom's number is its place in the cell, and a bonded neighbour is any atom within about 1.3 times the sum of the covalent radii, which at a saddle can be a mere contact. Energies count from the surface before the step, with any arriving gas far away. An imaginary wavenumber is from DFT's curvature along a direction that the optimiser's model gave, so its size is a lower limit. Stiff vibrations are the harmonic ones above 1300 cm⁻¹, of the atoms around the reacting bonds alone. A d band's centre is taken from 10 eV below the Fermi level to 5 eV above. The dipole is the whole cell's, and is positive where its positive end is on top.", "in_order": [{"state": "the surface before the step", "is": "a minimum", "energy_eV": 0.0, "lengths_Å": {"C65–H68": 1.09, "H68–Ir53": 3.22, "C65–Ir52": 2.11}, "stiff_vibrations_per_cm": [1427, 1427, 3011, 3104, 3106], "bonded_neighbours_Å": {"Ir52": "C65 2.11, 9 Ir at 2.73 to 2.76", "Ir53": "9 Ir at 2.67 to 2.73", "C65": "H68 1.09, H66 1.09, H67 1.09, Ir52 2.11", "H68": "C65 1.09"}, "bader_charges_e": {"Ir52": 0.09, "Ir53": -0.07, "C65": -0.15, "H68": 0.01}, "work_function_eV": 5.43, "d_band_centres_from_the_fermi_level_eV": {"Ir52": -2.38, "Ir53": -2.39}, "dipole_e_Å": 0.12}, {"state": "the path's start", "is": "a minimum", "energy_eV": 0.16, "lengths_Å": {"C65–H68": 1.17, "H68–Ir53": 1.9, "C65–Ir52": 2.11}, "other_bonds_since_the_reactants": "Ir53–C65 formed"}, {"state": "the saddle", "is": "a saddle", "energy_eV": 0.3, "lengths_Å": {"C65–H68": 1.52, "H68–Ir53": 1.64, "C65–Ir52": 2.07}, "imaginary_wavenumber_per_cm": 735, "stiff_vibrations_per_cm": [1405, 2050, 3018, 3091], "bonded_neighbours_Å": {"Ir52": "C65 2.07, 9 Ir at 2.70 to 2.77", "Ir53": "H68 1.64, C65 2.17, 9 Ir at 2.70 to 2.82", "C65": "H66 1.09, H67 1.09, Ir52 2.07, Ir53 2.17", "H68": "Ir53 1.64"}, "bader_charges_e": {"Ir52": 0.07, "Ir53": 0.04, "C65": -0.25, "H68": 0.02}, "work_function_eV": 5.18, "dipole_e_Å": 0.26}, {"state": "the path's end", "is": "a minimum", "energy_eV": -0.04, "lengths_Å": {"C65–H68": 2.8, "H68–Ir53": 1.74, "C65–Ir52": 2.05}, "stiff_vibrations_per_cm": [1396, 1472, 2988, 3067], "bonded_neighbours_Å": {"Ir52": "C65 2.05, 9 Ir at 2.67 to 2.78", "Ir53": "H68 1.74, C65 2.08, 9 Ir at 2.67 to 2.83", "C65": "H66 1.09, H67 1.09, Ir52 2.05, Ir53 2.08", "H68": "Ir53 1.74, Ir58 1.84"}, "bader_charges_e": {"Ir52": 0.06, "Ir53": 0.1, "C65": -0.28, "H68": -0.1}, "work_function_eV": 5.34, "dipole_e_Å": 0.17, "other_bonds_since_the_reactants": "Ir53–C65 and Ir58–H68 formed"}]}, "structures": {"about": "Positions in Å of the reacting groups and the atoms that hold them, with the vacuum along +z. The slab is periodic in its plane, so two bonded atoms may be printed a cell apart. The minima and saddles are r²SCAN+rVV10's.", "the path's start": "Ir52 1.37 3.93 12.67; Ir53 2.73 6.25 12.63; Ir58 4.07 8.62 12.57; C65 1.88 4.93 14.46; H66 2.54 4.28 15.04; H67 0.98 5.20 15.01; H68 2.48 5.93 14.48", "the saddle": "Ir52 1.37 3.93 12.67; Ir53 2.72 6.27 12.74; Ir58 4.07 8.62 12.57; C65 1.96 5.01 14.34; H66 2.69 4.49 14.96; H67 1.14 5.40 14.95; H68 2.73 6.32 14.37", "the path's end": "Ir52 1.36 3.93 12.68; Ir53 2.70 6.24 12.74; Ir58 4.07 8.61 12.60; C65 1.94 5.07 14.28; H66 2.69 4.61 14.93; H67 1.14 5.52 14.88; H68 3.31 7.46 13.82"}, "run_times": ["search for the lowest product with the learned potential PET-MAD and D3(BJ), 2 runs (68 to 69 atoms): 149 to 187 s each on 16 vCPUs (AMD EPYC).", "first guesses at the step's saddles with the learned potential PET-MAD and D3(BJ), 2 runs (68 to 69 atoms): 176 to 271 s each on 16 vCPUs (AMD EPYC).", "relaxations with a learned potential, and not DFT, 2 runs (68 atoms): 6 to 18 s each on one shared H100.", "checks of the proposed structures with the learned potential PET-MAD and D3(BJ), 3 runs (68 to 69 atoms): 13 to 39 s each on 8 vCPUs (AMD EPYC).", "r²SCAN+rVV10 relaxation in our DFT code, with the learned potential PET-MAD choosing the steps, 9 runs (64 to 68 atoms): 104 to 709 s each on 16 vCPUs (AMD EPYC, AMD EPYC 9755, Intel Xeon, Intel Xeon 6975P-C).", "r²SCAN+rVV10 single point in our DFT code, with a search for lower electronic states, 12 runs (64 to 68 atoms): 474 to 2,621 s each on 16 vCPUs (AMD EPYC, Intel Xeon).", "r²SCAN+rVV10 relaxation of a molecule in our DFT code, with the learned potential PET-MAD choosing the steps (5 atoms): 15 s on 8 vCPUs (AMD EPYC).", "r²SCAN+rVV10 single point of a molecule in our DFT code, with a search for lower electronic states (5 atoms): 18 s on 8 vCPUs (AMD EPYC).", "search for the step's paths with the learned potential PET-MAD and D3(BJ) (68 atoms): 2,078 s on 16 vCPUs (AMD EPYC).", "searches for saddles and their ends with a learned potential, and not DFT, 3 runs (68 atoms): 7 to 81 s each on one shared H100.", "turning groups about their bonds, with no energies: 2 s on 4 vCPUs (Intel Xeon).", "r²SCAN+rVV10 search for saddles and their ends in our DFT code, with the learned potential PET-MAD choosing the steps (68 atoms): 3,107 s on 16 vCPUs (Intel Xeon).", "rev-vdW-DF2 single point in our DFT code, with a search for lower electronic states (68 atoms): 328 s on 16 vCPUs (AMD EPYC).", "RPBE single point in our DFT code, with a search for lower electronic states (68 atoms): 441 s on 16 vCPUs (AMD EPYC).", "rev-vdW-DF2 single points on 2 structures in our DFT code, with a search for lower electronic states (68 atoms): 1,815 s on 16 vCPUs (Intel Xeon).", "RPBE single points on 2 structures in our DFT code, with a search for lower electronic states (68 atoms): 713 s on 16 vCPUs (Intel Xeon).", "r²SCAN+rVV10 force constants by finite differences in our DFT code, 3 runs (68 atoms): 983 to 3,435 s each on 16 vCPUs (AMD EPYC, Intel Xeon)."]}